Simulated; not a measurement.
{"property": "XPS core-level shifts at a defect", "host": "bixbyite Sc₂O₃", "formula": "Sc2O3", "space_group": "Ia-3", "defect": "Mg on a site of Sc next to Zr on a site of Sc", "symbol": "Mg_Sc–Zr_Sc(0)", "charge": 0, "series": ["Core-level shifts of Mg in bixbyite Sc₂O₃", "Core-level shifts of Zr in bixbyite Sc₂O₃", "Core-level shifts of the host's atoms around a guest on a site of Sc next to Zr on a site of Sc in bixbyite Sc₂O₃"], "method": "Every value is calculated by DFT, and not measured, in the plane-wave PAW program VASP 6.6.1. The cell has 160 sites, on a lattice from r²SCAN in our DFT code, with one mean-value k-point, a cutoff of 410 eV and the PAW files Mg_GW, O, Sc_sv and Zr_sv. The start is the lowest state of this charge in an earlier search of many sites, shapes and spins, in r²SCAN and HSE06. Its relaxation is in the meta-GGA r²SCAN, as a closed shell. That state's bonds, charges and core levels are used to choose at most three atoms, within 5.5 Å of the defect. On that structure, r²SCAN, the screened hybrid HSE06 and the GGA PBEsol give each one's binding energy as the difference of two total energies (ΔSCF), without and with a whole core hole. Its electron leaves the cell, the valence electrons relax, and the atoms and the other core electrons are held. The hole has no spin, and there is no spin–orbit coupling. Such an energy holds a constant of the PAW file, so only its shift is given, from a reference in the same supercell. Our own code aligns each cell with the perfect one by its far atoms' core levels, and takes out the potential of a charged defect's images, as Kumagai and Oba's point charges (Phys. Rev. B 89, 195205) in the crystal's calculated static permittivity. Bader charges are from critic2, with the smooth valence density summed in the whole density's basins, so they can differ from all-electron ones. The warm-ups start from neutral atoms' density, which in a charged cell draws a harmless warning from VASP's mixer (BRMIX).", "definitions": "A positive shift is to a higher binding energy. It's that between two peaks of one sample, with one Fermi level, in the limit of few defects. A defect that moves the Fermi level also moves all the peaks together, which isn't counted. A charged defect's own potential is counted, with no screening by free carriers or by a nearby defect of the other sign. The initial-state part is from the Kohn–Sham core level in the ground state, and the screening part is the rest, which is negative where the electrons screen the hole better than at the reference. The final state is the one that an SCF with a closed shell reached, and there are no satellites, widths or intensities. Few atoms lie beside a dilute defect, so a shift doesn't show that its peak could be seen. A small v is a vacancy.", "lab_check": "This method missed its lab check, whose mark was a mean miss of 25%. On 36 shifts of a host's atom with one or two known bonds changed, r²SCAN's mean miss was 0.63 eV, or 56% of the measured shifts' mean size (59% in HSE06 and 52% in PBEsol). Of the 34 that were measured at 0.3 eV or more, it gave 33 the right sign and 1 almost no shift, but it gave the smaller shift of Si–H in silicon the wrong sign. All are lines of O, C, Si, Ge or As, so no metal's line was checked, and none was measured at a lone defect in a bulk crystal. They are of the same bond at a surface, at an interface or in a film, where its strain, screening and charge differ. Our shift was too large in 13 of the 14 where our defect was charged (mostly O–H), and too small in 15 of the 22 where it was neutral. On 6 shifts between two forms of a guest, mostly in heavily doped or implanted samples, r²SCAN's mean miss was 2.55 eV (89%), with every sign right. Most of that miss is from two shifts in SiO₂ between forms of opposite charge, which it made about 2.5 times too large.", "known_error": "In our tests in r²SCAN, a cell about twice as large moved 35 shifts at 16 charged defects by a mean 0.02 eV (1.5% of their mean size) and at most 0.08, and 12 shifts at 6 neutral ones by a mean 0.04 eV (6%) and at most 0.15, at a deep defect in silicon. A cutoff of 600 eV with harder PAW files for the light elements moved 20 shifts by a mean 0.01 eV (0.7%). Like atoms' core levels in the perfect cells differ by up to 0.04 eV, and mostly by under 0.01, so a shift of under 0.1 eV means little. Searching 61 defects again, with three times the random moves, found a lower state at 7 of their 183 stable charges (4%).", "notes": ["In our test on one pair of gas molecules, the frozen core of this PAW file for Mg made the Mg 2p shift 13% larger than all-electron ΔSCF's in PySCF."], "lines": [{"line": "Mg 2p", "atom": "Mg1", "which": "the defect's own Mg", "neighbours_in_r²SCAN": "6 O at 2.09 to 2.17 Å", "Bader_charge_in_r²SCAN_e": 1.7, "against": "the line of Mg_Sc(-1) in the same crystal", "shift_eV": {"r²SCAN": 0.32, "HSE06": 0.34, "PBEsol": 0.3}, "agreement_between_methods": "The three methods agree on the sign. They span 0.04 eV, or 13% of their mean size.", "parts_in_r²SCAN_eV": {"initial_state": 0.31, "screening": 0.01}, "alignment_and_images_included_in_r²SCAN_eV": 0.27, "reference_sites_in_r²SCAN": [{"neighbours": "6 O at 2.13 Å", "Bader_charge_e": 1.69}]}, {"line": "Zr 3d", "atom": "Zr2", "which": "the defect's own Zr", "neighbours_in_r²SCAN": "6 O at 2.05 to 2.15 Å", "Bader_charge_in_r²SCAN_e": 2.6, "against": "the line of Zr_Sc(+1) in the same crystal", "shift_eV": {"r²SCAN": -0.32, "HSE06": -0.34, "PBEsol": -0.3}, "agreement_between_methods": "The three methods agree on the sign. They span 0.04 eV, or 13% of their mean size.", "parts_in_r²SCAN_eV": {"initial_state": -0.32, "screening": 0.0}, "alignment_and_images_included_in_r²SCAN_eV": -0.23, "reference_sites_in_r²SCAN": [{"neighbours": "6 O at 2.07 to 2.15 Å", "Bader_charge_e": 2.61}]}, {"line": "O 1s", "atom": "O3", "which": "the O whose bonds the defect changes most, or one of several such, which is on or near a site of its own, 2.1 Å from the nearest part of the defect", "neighbours_in_r²SCAN": "1 Zr at 2.05 Å, 2 Sc at 2.10 to 2.17 Å and 1 Mg at 2.17 Å", "Bader_charge_in_r²SCAN_e": -1.39, "against": "the line of O in the perfect crystal", "shift_eV": {"r²SCAN": 0.17, "HSE06": 0.16, "PBEsol": 0.16}, "agreement_between_methods": "The three methods agree on the sign. They span 0.01 eV, or 6% of their mean size.", "parts_in_r²SCAN_eV": {"initial_state": 0.12, "screening": 0.05}, "alignment_and_images_included_in_r²SCAN_eV": 0.04, "reference_sites_in_r²SCAN": [{"neighbours": "4 Sc at 2.08 to 2.16 Å", "Bader_charge_e": -1.38}]}], "structure_in_r²SCAN": {"shape": "One Mg lies on a 6-fold site of Sc, with 6 O at 2.09 to 2.17 Å. One Zr lies on a 6-fold site of Sc, with 6 O at 2.05 to 2.15 Å. Those two atoms are 3.24 Å apart. The site of Sc that holds Mg is of kind 1 of 2, which has 6 O at 2.12 Å in the perfect crystal. The site of Sc that holds Zr is of kind 2 of 2, which has 6 O at 2.08 to 2.16 Å in the perfect crystal.", "largest_force_eV_per_Å": 0.03, "triplet_above_the_closed_shell_at_this_structure_and_k_point_eV": 4.6, "nearest_and_most_shifted_atoms": {"columns": "atom, x, y and z (Å from the defect's middle), Bader charge (e), and initial-state shift (eV; Mg 2p, O 1s, Sc 2p and Zr 3d) from its own site in the perfect crystal, or for one of the defect's own atoms from its reference", "rows": ["Mg1 -1.052 -0.004 1.229 +1.70 +0.31", "Zr2 1.052 0.004 -1.229 +2.60 -0.32", "O3 0.387 1.278 0.233 -1.39 +0.12", "O4 2.604 -0.911 -0.203 -1.38 +0.34", "O5 -2.422 -1.295 2.147 -1.41 -0.37", "O6 2.592 0.921 -2.313 -1.39 +0.31", "O7 -1.967 1.399 2.494 -1.41 -0.37", "O8 0.380 -1.268 -2.767 -1.38 +0.35", "O9 -0.064 -1.397 -0.102 -1.40 +0.01", "O10 0.271 -0.946 2.590 -1.41 -0.34", "O11 -2.305 0.949 -0.199 -1.41 -0.33", "O12 -0.081 1.390 -2.429 -1.38 +0.28", "Sc13 -3.107 0.000 3.629 +2.07 -0.14", "Sc14 -1.025 -2.428 3.288 +2.07 -0.13", "Sc15 -3.455 2.085 1.205 +2.07 -0.13", "Sc16 1.414 -2.104 1.230 +2.07 -0.02"]}, "references": {"Mg_Sc(-1)": "One Mg lies on a 6-fold site of Sc, with 6 O at 2.13 Å. The site of Sc that holds Mg is of kind 1 of 2, which has 6 O at 2.12 Å in the perfect crystal.", "Zr_Sc(+1)": "One Zr lies on a 6-fold site of Sc, with 6 O at 2.07 to 2.15 Å. The site of Sc that holds Zr is of kind 2 of 2, which has 6 O at 2.08 to 2.16 Å in the perfect crystal."}, "primitive_cell_Å": ["4.9169 4.9169 4.9169", "4.9169 -4.9169 -4.9169", "-4.9169 4.9169 -4.9169"], "supercell_matrix": [[1, 2, 1], [-2, -1, -1], [-1, 0, 1]], "nearest_image_Å": 13.9}, "run_times": ["r²SCAN relaxation in VASP, with core levels and a triplet's single point, 3 runs (160 atoms): 628 to 1,074 s each on 16 vCPUs (AMD EPYC, Intel Xeon).", "r²SCAN relaxation of the perfect cell in VASP, with core levels (160 atoms): 527 s on 16 vCPUs (AMD EPYC).", "r²SCAN single point in VASP, and its Bader charges in critic2, 4 runs (160 atoms): 210 to 498 s each on 16 vCPUs (AMD EPYC).", "r²SCAN single points without a core hole and with each, in VASP, from a semilocal warm-up, 4 runs (160 atoms): 513 to 950 s each on 16 vCPUs (AMD EPYC, Intel Xeon).", "HSE06 single point without a core hole, in VASP, from a semilocal warm-up, 4 runs (160 atoms): 1,832 to 2,988 s each on 16 vCPUs (AMD EPYC, Intel Xeon).", "HSE06 single point with a core hole, in VASP, from a semilocal warm-up, 6 runs (160 atoms): 1,611 to 2,514 s each on 16 vCPUs (AMD EPYC, Intel Xeon).", "PBEsol single points without a core hole and with each, in VASP, from a semilocal warm-up, 4 runs (160 atoms): 297 to 1,201 s each on 16 vCPUs (AMD EPYC, Intel Xeon).", "PBEsol single point without a core hole, in VASP, from a semilocal warm-up (160 atoms): 157 s on 16 vCPUs (AMD EPYC)."]}